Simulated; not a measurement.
{"compound": "Ga(C2H7N)H3", "formula": "C2H10GaN", "g_per_mol": 117.8, "ligands_with_charges_guessed_from_their_bond_lengths": {"C2H7N": "CNC, bound by 1 N", "H": "[H-], bound by 1 H"}, "crystal": "The start is a measured structure (at 150 K, Tang et al., 2001, doi:10.1039/b102667b; COD 7010705). As it's used here, it's in C2/c and is made of molecules, with 4 C2H10GaN in a primitive cell.", "method": "Plane-wave PAW DFT in VASP 6.6.1, at 520 eV, without spin–orbit coupling. rev-vdW-DF2 relaxed the crystal, with its cell and in its starting symmetry unless a mode at Γ proved clearly unstable, and the free molecule. r²SCAN-D4, r²SCAN+rVV10 and, in all but the dearest crystals, PBE0-D4 are single points on those structures. The compound is taken to stay this crystal and to evaporate whole: melting, other crystal forms, the loss of a ligand and decomposition weren't calculated, so a value doesn't show that it can be sublimed. Each molecule is in a cube that keeps it over 9 Å from its images, with a dipole correction. The crystal's k-mesh is 3×2×2 for its energies, in a primitive cell of 6.3×8.9×10.2 Å. PBE0's exact exchange is cut off at 7 Å in both phases. No larger or smaller molecule was tried in the vapour. Every method shares rev-vdW-DF2's harmonic vibrations. The crystal has no thermal expansion or disorder, which overstates the entropy of sublimation and the pressure. The gas is ideal, with one conformer and any mirror image. Above its melting point the real pressure is the liquid's, which is lower. The vibrations come from finite differences, of 0.015 Å in the gas and 0.015 Å in the crystal, in a cell of 224 atoms at one k-point, with Phonopy and no dipole–dipole correction. Imaginary modes count as real, and none as under 8 cm⁻¹. By our own approximation, each group that can turn has a weak further spring, so that its entropy tends to a free rotor's and doesn't grow without limit.", "known_errors": ["In a check against measurements, rev-vdW-DF2 met our marks for enthalpies and temperatures, but missed our mark for changes between like compounds. They're mostly halides, carbonyls, cyclopentadienyls and β-diketonates, with no amide or alkoxide. Some vibrations, single points and gases' shapes were redone after its first scores.", "On 69 measured crystals the enthalpy's mean error was 13% in rev-vdW-DF2, 13% in r²SCAN-D4, 19% in r²SCAN+rVV10 and 11% in PBE0-D4, with biases of +8%, +3%, +17% and +3%. Part of that is the measurements', as two of one compound differ by 13% on average, in the 39 that have several. In rev-vdW-DF2 the change between 92 like pairs was off by 14 kJ/mol (81% of its mean size), with the right sign in 40 of the 53 changes of 10 kJ/mol or more.", "On 29, the kelvins at which a measured pressure is reached were off by 8%, 12%, 8% and 12%, in that order of methods, and the pressures by a mean 1.0, 1.6, 1.0 and 1.7 powers of ten. For the 16 metal-organics, hypothetical packings included, log10 of the calculated pressure over the measured one averaged +1.2, +1.9, +0.1 and +2.4, and 9 M(acac)3's entropies of sublimation were 12 to 20% too high, which r²SCAN+rVV10's high enthalpies offset.", "Hypothetical packings were off by 24% in 25 enthalpies and 15% in 6 temperatures, in rev-vdW-DF2. The worst temperature, ZrBr4's, was off by -44%.", "A second DFT program, our DFT code, repeated 44 early crystals' static energies on the same structures. It differed by a mean 1.5% in r²SCAN+rVV10, but was always lower in rev-vdW-DF2: by 4 to 7% for compounds with carbon, and by up to 18% for halides.", "In small crystals, 680 eV (six tested) or finer grids (five) moved the static energies by 0.6% at most. Another 3 Å on the least vacuum and the mesh's least repeat (eleven) moved them by up to 0.3%, or 2% in SbI3. A larger cell for the vibrations moved six crystals' entropies by up to 1.6%, and their lowest optical modes by up to 7%, but in 39 whose first cell had forces of over 0.04 eV/Å it moved the entropy by up to 6%, and in 17 of those a low mode by 10 to 58%. ", "For a random 30 early molecules of over 35 atoms, a longer search of the gas's shapes, from another seed, gained at most 0.6 kJ/mol (0.3% of the static energy). "], "spin": {"net_unpaired_electrons": "0", "about": "No other spin of the crystal's own molecule was calculated."}, "sublimation": [{"change": "Ga(C2H7N)H3, crystal → Ga(C2H7N)H3, gas", "static_energy_kJ_per_mol": {"rev-vdW-DF2": 73.9, "r²SCAN-D4": 73.6, "r²SCAN+rVV10": 77.0, "PBE0-D4": 78.6, "range": "5.0 kJ/mol, 7% of their mean size"}, "enthalpy_at_298_K_kJ_per_mol": {"rev-vdW-DF2": 69.3, "r²SCAN-D4": 68.9, "r²SCAN+rVV10": 72.3, "PBE0-D4": 74.0, "range": "5.1 kJ/mol, 7% of their mean size"}, "entropy_at_298_K_and_1_bar_J_per_mol_K": 179, "zero_point_change_kJ_per_mol": -3.0}], "vapour_pressure_over_the_crystal": {"°C": [-25, 25, 75], "log10_Pa": {"r²SCAN-D4": [2.3], "r²SCAN+rVV10": [-0.9, 1.7, 3.5], "PBE0-D4": [-1.2, 1.4, 3.3]}, "K_at_which_it_is_133_Pa_(1_Torr)": {"rev-vdW-DF2": 296, "r²SCAN-D4": 294, "r²SCAN+rVV10": 309, "PBE0-D4": 316, "range": "22 K, 7% of their mean size"}}, "parts_of_the_first_static_energy_kJ_per_mol": {"parting_the_rigid_molecules_in_rev-vdW-DF2": 76.1, "their_relaxing_in_the_gas_in_rev-vdW-DF2": -2.2, "the_D4_term_of_r²SCAN-D4": 27.3, "the_D4_term_of_PBE0-D4": 50.7}, "in_rev-vdW-DF2": {"mean_bonds_Å": {"measured": {"Ga–N": 2.079}, "relaxed_crystal": {"Ga–N": 2.1}, "gas": {"Ga–N": 2.144}}, "crystal": {"density_g_per_cm3": 1.479, "short_contacts_between_molecules_Å": {"H···H": 1.91, "N···H": 2.85, "C···H": 3.09, "Ga···Ga": 3.61}, "lowest_optical_modes_at_Γ_cm-1": "38 40 46 51 52 55 62 64 65 68 76 78", "space_group": "C2/c", "hall_symbol": "-C 2yc", "cell_Å_and_degrees": [16.725, 6.316, 10.229, 90.0, 101.576, 90.0], "fractional_sites": "Ga 0.6868 0.5693 0.5707; N 0.6397 0.2606 0.5674; C 0.5880 0.2310 0.6673; C 0.5963 0.2019 0.4316; H 0.5344 0.3356 0.6418; H 0.6232 0.2717 0.7668; H 0.5668 0.0654 0.6674; H 0.5763 0.0353 0.4291; H 0.6371 0.2241 0.3607; H 0.5425 0.3051 0.4029; H 0.6899 0.1620 0.5927; H 0.6042 0.6977 0.5305; H 0.7352 0.5901 0.7184; H 0.7380 0.5437 0.4571"}, "gas": {"Ga(C2H7N)H3": {"search": "The learned potential OrbMol-v2 relaxed 16 shaken starts, with any groups turned, and no other isomer tried. DFT relaxed the shape that it has in the crystal's start, and the potential's lowest. They ended within 0.3 kJ/mol.", "ligand_atoms_at_bonding_distance": "Ga has 3 H and 1 N", "dipole_D": 4.85, "symmetry_within_0.3_Å": {"symmetry_number": 1}, "lowest_modes_cm-1": "98 181 184 221 232 337 410 491 520 721 728 731", "structure_Å": "Ga -0.732 0.512 -0.386; N 0.630 -0.769 0.664; C 1.294 -1.712 -0.258; C 1.602 0.016 1.450; H 1.861 -1.132 -0.999; H 0.532 -2.301 -0.784; H 1.984 -2.387 0.277; H 2.297 -0.636 2.008; H 1.062 0.666 2.149; H 2.178 0.647 0.760; H 0.035 -1.300 1.308; H 0.325 1.232 -1.305; H -1.643 -0.593 -1.038; H -1.304 1.311 0.844"}}}, "run_times": ["r²SCAN single point on a molecule, to choose its spin, in VASP (14 atoms): 35 s on 16 vCPUs (AMD EPYC).", "rev-vdW-DF2 relaxation of a crystal and its cell in VASP (56 atoms): 420 s on 16 vCPUs (AMD EPYC).", "rev-vdW-DF2 force constants of a crystal by finite differences in VASP, 2 runs (224 atoms): 3,876 to 4,006 s each on 32 vCPUs (AMD EPYC).", "phonons and free energies from the force constants, in Phonopy (56 atoms): 2 s on 4 vCPUs (Intel Xeon).", "single points on a crystal, up to r²SCAN+rVV10, in VASP (56 atoms): 203 s on 16 vCPUs (AMD EPYC).", "single points on a crystal, up to PBE0, in VASP (56 atoms): 1,350 s on 16 vCPUs (AMD EPYC).", "rev-vdW-DF2 single point on a molecule in its crystal's shape, in VASP (14 atoms): 68 s on 16 vCPUs (AMD EPYC).", "a search of a molecule's shapes, with the learned potential OrbMol-v2 (14 atoms): 14 s on 8 vCPUs (AMD EPYC).", "rev-vdW-DF2 relaxation of a molecule in VASP, 2 runs (14 atoms): 185 to 270 s each on 16 vCPUs (AMD EPYC).", "rev-vdW-DF2 force constants of a molecule by finite differences in VASP (14 atoms): 1,256 s on 16 vCPUs (AMD EPYC).", "single points on a molecule, up to r²SCAN+rVV10, in VASP (14 atoms): 174 s on 16 vCPUs (AMD EPYC).", "single points on a molecule, up to PBE0, in VASP (14 atoms): 65 s on 16 vCPUs (AMD EPYC)."]}